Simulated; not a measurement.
{"formula": "Hf3Ir2Zn", "space_group": "P4/mmm", "property": "Mössbauer parameters", "of": {"nucleus": "193Ir"}, "method": {"name": "r²SCAN", "program": "dft", "known_error": "These runs use's own PAW data, which differ from the ground state's."}, "notes": ["Spin–orbit coupling is left out, which can move the gradients at and beside Hf and Ir. In our tests it moved some heavy elements' by next to nothing, and Bi's in Bi₂Se₃ by over half."], "structure": {"cell": {"a": 3.339, "c": 9.418}, "sites": [["Hf", "1a", 0, 0, 0], ["Hf", "2g", 0, 0, 0.3287], ["Ir", "2h", 0.5, 0.5, 0.1672], ["Zn", "1d", 0.5, 0.5, 0.5]], "relaxed_in": "r²SCAN", "starting_structure": "a calculated one from the Alexandria database"}, "values": {"sites": {"Ir": {"isomer_shift_mm_per_s": 1.54, "quadrupole_splitting_mm_per_s": -1.48, "Vzz_1e21_V_per_m2": -9.59, "asymmetry": 0, "Vzz_axis": "along c (towards a neighbouring Zn)"}}}, "ground_state": {"method": "r²SCAN", "program": "dft", "energy_above_hull_meV_per_atom": 84, "magnetic_order": "none"}, "notes_on_the_results": {"notes": ["The parameters are for atoms at rest. Velocities are for the γ ray of 73 keV. The splitting has the sign of eQVzz, for the ground level's tabulated quadrupole moment Q of +751 mb (Stone, IAEA, INDC(NDS)-0833, 2021).", "By Löwdin's projections in the DFT code, Ir's d orbitals hold 8.01 electrons, and dxy + dx²−y² − (dxz + dyz)/2 − dz² is +0.04, with z along the axis of Vzz. These counts move charge from anions to cations, so they compare only between sites with like neighbours, and to about 0.03 electron. A positive imbalance makes Vzz more positive, but uneven p orbitals, which aren't counted, often outweigh it.", "The isomer shift is against Ir metal, from the density at the nucleus by a straight line that is fitted to the measured shifts of 7 sites. So few sites make the known error itself unsure, and five of them are complex ions, which we calculated in salts of our own choice."]}, "run_times": {"this_property": ["r²SCAN single point with electric field gradients (6 atoms, 3,468 k-points): 46 s on 4 vCPUs (Intel Xeon).", "r²SCAN single point with electric field gradients on a coarser k-mesh as a check (6 atoms, 1,800 k-points): 50 s on 4 vCPUs (Intel Xeon).", "r²SCAN single point (6 atoms, 864 k-points): 31 s on 4 vCPUs (Intel Xeon).", "Together these used 8.5 vCPU-minutes."]}}